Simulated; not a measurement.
{"title": "HBr replacing H on (*Ge)₃GeH, on Ge(111), with one H on each top Ge atom", "sort": "exchange of an end group", "process": "chemical etching, by neutral molecules or atoms in a vacuum, with no ions, light or solvent", "equation": "(*Ge)₃GeH + HBr(g) → (*Ge)₃GeBr + H₂(g)", "notation": "A star marks an atom that is bound to the rest of the solid, a dot a dangling bond, and (g) one molecule or atom in the gas.", "surface": "Ge(111), with one H on each top Ge atom.", "molecules": ["HBr, hydrogen bromide"], "series": [{"series": "A molecule breaks one of a surface atom's bonds (the proton's relay: none; the surface: Ge(111), with one H on each top Ge atom; the site: 1; the bond: to H; the atom's end groups: H; the atom's bonds to the solid: 3)", "what_changes": "the etchant", "here": "HBr"}, {"series": "A molecule breaks one of a surface atom's bonds (the etchant: HBr; the proton's relay: none; the atom's end groups: H; the atom's bonds to the solid: 3; the kind of bond: an end group's)", "what_changes": "the surface and its site", "here": "Ge(111), with one H on each top Ge atom; site 1; (*Ge)₃GeH; bond to H"}], "method": {"slab": "The slab was cut from the bulk crystal, with 3 bilayers and an H-capped back. The lowest bilayer and its H are held. For this record DFT relaxed all but the 27 held atoms of the slab's 72 (Ge₅₄H₁₈), in a periodic cell of 12.00 by 12.00 Å at 120° (1.25 nm²) that is 27.5 Å high. The cell's sides and the held atoms' places were set beforehand, with our DFT code, another plane-wave PAW code.", "dft": "Plane-wave PAW DFT in VASP 6.6.1, with a cutoff of 500 eV, a 2×2 mesh of k-points shifted from Γ by 0.5 and 0.5 of a step, Gaussian smearing of 0.01 eV and a dipole correction. Each gas is one molecule in a box, at the same cutoff. The PAW datasets are VASP's Br_GW, Ge_GW, Ge_d and H_GW, whose projectors are applied in real space on slabs. Of an element's two, the one with the d shell as valence is for its atoms in the bonds that the search named, those that leave, those bound to N, O or F before the step, and a gas's. Structures were converged on r²SCAN+rVV10's own forces, to 0.03 eV/Å unless a doubt says otherwise, by our optimiser, in which a learned potential only chooses the next point. Each energy is then a single point from a fresh start, with its total moment held at a whole number. Where a closed shell on a slab had orbitals that polarise easily, or a narrow gap, a start with opposed moments was tried too, and a triplet if that won, if the gap was narrow or, in r²SCAN+rVV10, if one atom had filled and empty levels close together. A molecule with a small gap was tried at other total moments. Other methods began from r²SCAN+rVV10's moments, and on a slab kept an open shell's total. The lowest state is given, and that search can miss a lower one. The values in HSE06-D3(BJ), rev-vdW-DF2 and RPBE are such single points on r²SCAN+rVV10's structures, and not those methods' own minima or saddles. RPBE has no dispersion term, so can put a state that dispersion binds, as it does a large adsorbed molecule, far too high. Short launches in RPBE start each run, seed its spins, and print the charges of r²SCAN+rVV10's orbitals, which they then hold still. Their energies and forces, of which VASP can warn, aren't used. HSE06's exact exchange is on VASP's coarser grid (PRECFOCK = Fast), which by an estimate puts about 1% of such cases off by 0.02 to 0.05 eV, or over 10% of a small value.", "search": "Paths were searched with the potential PET-MAD (PET-MAD-S 1.6, learned from r²SCAN without spin), with D3(BJ) added. From 1 choice of reacting atoms it relaxed 112 poses with the bonds half made, tried to climb from 16 of them to saddles, and drove the bonds from 10 other starts, and found 26 paths, repeats included. 2 of the lowest paths were then tried in DFT. The record gives one that runs downhill from the gas if there is one, and otherwise the lowest, preferring those without side reactions. Each saddle has a negative curvature in DFT, and was followed down on both sides. A lower path, or another reaction altogether, may exist. Any barrier between the gas and the path's start wasn't searched for in DFT. Beside those counts, a second search from 36 new starts, with another learned potential, offered DFT one further path. The lowest product was also sought by a second search, from new starts.", "clusters": "A value “on a cluster” is the slab's in HSE06-D3(BJ), plus the named method's less HSE06-D3(BJ)'s on H11BrGe4, which is cut from each structure around the reacting atoms, with H on its 9 cut bonds. A gas is its own cluster. Those runs are PySCF's, all-electron and scalar-relativistic (X2C), with density fitting and no counterpoise correction. The functionals are in x2c-TZVPPall with added diffuse functions, and the VV10 and rVV10 terms are evaluated on densities that were converged without them. CCSD(T) is on restricted Hartree–Fock orbitals in x2c-TZVPPall, with a frozen core, and without the empty natural orbitals that MP2 and HSE06 hardly fill. MP2 adds those orbitals and the step to x2c-QZVPPall with diffuse functions, without extrapolating. Whatever the cluster leaves out, such as most of a molecule's binding by dispersion, stays the hybrid's. As a test of the cut, the change from r²SCAN+rVV10 to HSE06-D3(BJ) in the barrier differs by 0.01 eV between cluster and slab, or 1% of that value. In six steps of deposition, ωB97M-V's values on a cluster lay a mean 0.07 eV (6%) from its values on the whole slab in our DFT code, mostly binding more, and 0.19 eV (25%) for one adsorption.", "zero_point_terms": "They are harmonic, from the vibrations of 7 atoms at and around the reacting bonds, with all the others held. DFT's are from central differences of 0.03 Å, which soften the turning of an X–H, so that a free H₂'s or HF's reads up to about 200i cm⁻¹. "}, "known_errors": ["Where 17 saddles from the same search were set against experiments, mostly for small molecules on silicon and metals, r²SCAN+rVV10's energy from the gas was off by 0.38 eV on average (70% of their mean size), and too low in 16. Against seven measured activation energies of eliminations from silanes, halodisilanes and germanes in the gas, r²SCAN+rVV10 with zero-point terms was off by 0.18 eV on average (8%), and missed our mark on the changes between like reactions (0.28 eV off, or about 100% of their mean size). On those molecules ωB97M-V (7%) and CCSD(T) (5%) met our marks. The highest step of one atom's removal didn't predict the measured activation energies of eight whole etches of Si and SiO₂, and missed our mark. Three of those, all by halogens or their atoms, had a stage for which no path to a stable product was found, and the other five were off by 0.8 eV on average (about 80%). These checks, and any counts of repeated searches, are from calculations in our DFT code, another code. The quickest 26 of 28 steps that were searched afresh in both codes had the same sort of outcome, though in one a search found only a part of the path. Their r²SCAN+rVV10 barriers and other energies differed by a mean 0.018 eV (under 2%), and by at most 0.05 eV but for two reaction energies (0.13 and 0.28 eV), whose searches probably found different products. The other 2 weren't compared.", "In a random 44 steps with a whole barrier, a harder search from another seed moved that by a mean 0.04 eV (3%), and lowered no highest saddle by over 0.05 eV, but in two it found only a barrier 0.3 or 0.5 eV (5 or 48%) higher. Of eight with a partial or stray path, it lowered one by 1.05 eV (75% of those barriers' mean). Of 11 with no barrier, it gave a saddle in one. ", "Energies are electronic ones, extrapolated to no smearing, with no zero-point, thermal or entropy terms and no spin–orbit coupling. They hold for this slab and coverage, and the slab's size wasn't varied for this case."], "reacting_bonds": {"mechanism_searched": "The reacting Ge atom gains Br, and the H atom from which it parts gains H.", "site_and_mechanism": "directly", "bonds_to_form": ["Ge46–Br73", "H64–H74"], "bonds_to_break": ["Br73–H74", "Ge46–H64"]}, "outcome": "One saddle was found on the path.", "values": [{"quantity": "barrier", "definition": "The energy of the saddle less that of the path's start.", "eV": {"r²SCAN+rVV10": 1.01, "CCSD(T) on a cluster": 1.33, "HSE06-D3(BJ)": 1.07, "rev-vdW-DF2": 0.88, "RPBE": 1.17, "ωB97M-V on a cluster": 1.18}, "agreement": "The slab's 3 methods with dispersion span 0.19 eV, or 19% of r²SCAN+rVV10's value.", "zero_point_term_to_add_eV": {"r²SCAN+rVV10": -0.03}}, {"quantity": "saddle's energy from the gas", "definition": "The energy of the saddle less that of the reactants apart. It's negative where the saddle lies below the gas's level.", "eV": {"r²SCAN+rVV10": 0.87, "CCSD(T) on a cluster": 1.18, "HSE06-D3(BJ)": 0.86, "rev-vdW-DF2": 0.72, "RPBE": 1.23, "ωB97M-V on a cluster": 1.04}, "agreement": "The slab's 3 methods with dispersion agree on the sign, and span 0.15 eV, or 17% of r²SCAN+rVV10's value. RPBE, without dispersion, has the same sign as r²SCAN+rVV10.", "zero_point_term_to_add_eV": {"r²SCAN+rVV10": -0.01}}, {"quantity": "reverse barrier", "definition": "The energy of the saddle less that of the path's end.", "eV": {"r²SCAN+rVV10": 1.82, "CCSD(T) on a cluster": 2.11, "HSE06-D3(BJ)": 1.86, "rev-vdW-DF2": 1.74, "RPBE": 1.93, "ωB97M-V on a cluster": 1.99}, "agreement": "The slab's 3 methods with dispersion span 0.12 eV, or 7% of r²SCAN+rVV10's value.", "zero_point_term_to_add_eV": {"r²SCAN+rVV10": 0.04}}, {"quantity": "largest rise", "definition": "Each method's own largest rise from one state to a later one, between the reactants and the products, among the states that it calculated. In r²SCAN+rVV10 it's from the path's start to the saddle.", "eV": {"r²SCAN+rVV10": 1.01, "CCSD(T) on a cluster": 1.33, "HSE06-D3(BJ)": 1.07, "rev-vdW-DF2": 0.88, "RPBE": 1.23, "ωB97M-V on a cluster": 1.18}, "agreement": "The slab's 3 methods with dispersion span 0.19 eV, or 19% of r²SCAN+rVV10's value.", "zero_point_term_to_add_eV": {"r²SCAN+rVV10": -0.03}}, {"quantity": "adsorption energy", "definition": "The energy of the path's start less that of the reactants apart. It's negative where the gas binds, before it reacts. Only places near the reacting sites were searched.", "eV": {"r²SCAN+rVV10": -0.14, "CCSD(T) on a cluster": -0.15, "HSE06-D3(BJ)": -0.21, "rev-vdW-DF2": -0.16, "RPBE": 0.05, "ωB97M-V on a cluster": -0.14}, "agreement": "The slab's 3 methods with dispersion agree on the sign, and span 0.07 eV, or 50% of r²SCAN+rVV10's value. RPBE, without dispersion, has the opposite sign to r²SCAN+rVV10.", "zero_point_term_to_add_eV": {"r²SCAN+rVV10": 0.02}}, {"quantity": "reaction energy", "definition": "The energy of the products apart less that of the reactants apart. It's negative where the step releases energy. The surface after was relaxed from this path's end, and may not be in its lowest form.", "eV": {"r²SCAN+rVV10": -0.93, "CCSD(T) on a cluster": -0.88, "HSE06-D3(BJ)": -0.94, "rev-vdW-DF2": -0.98, "RPBE": -0.71, "ωB97M-V on a cluster": -0.91}, "agreement": "The slab's 3 methods with dispersion agree on the sign, and span 0.05 eV, or 5% of r²SCAN+rVV10's value. RPBE, without dispersion, has the same sign as r²SCAN+rVV10.", "zero_point_term_to_add_eV": {"r²SCAN+rVV10": -0.07}}, {"quantity": "reaction energy before anything leaves", "definition": "The energy of the path's end less that of the reactants apart.", "eV": {"r²SCAN+rVV10": -0.96, "CCSD(T) on a cluster": -0.93, "HSE06-D3(BJ)": -1.0, "rev-vdW-DF2": -1.03, "RPBE": -0.71, "ωB97M-V on a cluster": -0.95}, "agreement": "The slab's 3 methods with dispersion agree on the sign, and span 0.07 eV, or 7% of r²SCAN+rVV10's value. RPBE, without dispersion, has the same sign as r²SCAN+rVV10.", "zero_point_term_to_add_eV": {"r²SCAN+rVV10": -0.05}}, {"quantity": "desorption energy of what leaves", "definition": "The energy of the products apart less that of the path's end. It includes the surface's relaxation afterwards, and no barrier to it was searched for.", "eV": {"r²SCAN+rVV10": 0.02, "CCSD(T) on a cluster": 0.05, "HSE06-D3(BJ)": 0.06, "rev-vdW-DF2": 0.05, "RPBE": 0.0, "ωB97M-V on a cluster": 0.05}, "agreement": "The slab's 3 methods with dispersion agree on the sign, and span 0.04 eV.", "zero_point_term_to_add_eV": {"r²SCAN+rVV10": -0.02}}], "rate_constants": {"about": "log₁₀ of rates in s⁻¹ over one saddle at one site, by harmonic transition-state theory. Each takes its method's energies, and r²SCAN+rVV10's quantum vibrations of the atoms that the zero-point terms cover, with those under 50 cm⁻¹ raised to that. The spread is that of the methods with dispersion. It isn't the whole error, since tunnelling, other paths, anharmonic motion and the other atoms' entropy are left out. None is given where a barrier is too low for the theory, or from a molecule that the method binds by under 3kT. They haven't been checked against measurements, and aren't rates of growth or etching.", "tables": [{"of": "From the gas over the saddle. It's for a free site and an ideal gas at 1 Torr, and holds while adsorbed molecules mostly desorb again. None is given where they would mostly fill the site.", "rates": [{"celsius": 25, "log10_per_second": {"r²SCAN+rVV10": -11.4, "CCSD(T) on a cluster": -16.6, "HSE06-D3(BJ)": -11.2, "rev-vdW-DF2": -8.8, "RPBE": -17.4, "ωB97M-V on a cluster": -14.2}, "spread_in_decades": 7.8}, {"celsius": 250, "log10_per_second": {"r²SCAN+rVV10": -4.9, "CCSD(T) on a cluster": -7.9, "HSE06-D3(BJ)": -4.8, "rev-vdW-DF2": -3.4, "RPBE": -8.3, "ωB97M-V on a cluster": -6.5}, "spread_in_decades": 4.5}, {"celsius": 600, "log10_per_second": {"r²SCAN+rVV10": -1.3, "CCSD(T) on a cluster": -3.1, "HSE06-D3(BJ)": -1.3, "rev-vdW-DF2": -0.4, "RPBE": -3.4, "ωB97M-V on a cluster": -2.3}, "spread_in_decades": 2.7}]}, {"of": "From the path's start over the saddle. The molecule can desorb instead, so this doesn't rank gases by how readily they react.", "rates": [{"celsius": 25, "log10_per_second": {"r²SCAN+rVV10": -3.9, "CCSD(T) on a cluster": -9.3, "HSE06-D3(BJ)": -5.0, "rev-vdW-DF2": -1.7, "RPBE": null, "ωB97M-V on a cluster": -6.7}, "spread_in_decades": 7.6}, {"celsius": 250, "log10_per_second": {"r²SCAN+rVV10": null, "CCSD(T) on a cluster": null, "HSE06-D3(BJ)": 2.7, "rev-vdW-DF2": 4.6, "RPBE": null, "ωB97M-V on a cluster": null}}]}]}, "notes": ["A separate search over sites and conformers found no product of this equation alone that lies more than 0.05 eV below this path's."], "states": {"about": "All of these are r²SCAN+rVV10's, unless a key names another method. An atom's number is its place in the cell, and a bonded neighbour is any atom within about 1.3 times the sum of the covalent radii, which at a saddle can be a mere contact. Energies count from the surface before the step, with any arriving gas far away. An imaginary wavenumber is from DFT's curvature along a direction that the optimiser's model gave, so its size is roughly a lower limit. Stiff vibrations are the harmonic ones above 1300 cm⁻¹, of the atoms around the reacting bonds alone. A slab's gap and edges are those of the whole thin slab at its k-points, surface states and underside included, so they aren't the material's own. Those points omit Γ, so they can overstate even the slab's gap, and serve only to compare states. Where a molecule has no bound empty level, its LUMO is a state of its box. The dipole is the whole cell's, and is positive where its positive end is on top. Bader's charges are left out where their basins were doubtful, and on a slab with covalent bonds between like atoms, where their signs can mislead. Hirshfeld's are on another scale, and are usually several times smaller. ", "in_order": [{"state": "the surface before the step", "is": "a minimum", "lengths_Å": {"Ge46–H64": 1.54}, "stiff_vibrations_per_cm": [2037], "bonded_neighbours_Å": {"Ge46": "H64 1.54, Ge40 2.44, Ge39 2.44, Ge37 2.44", "H64": "Ge46 1.54"}, "hirshfeld_charges_e": {"Ge46": 0.05, "H64": -0.06}, "gap_eV": {"r²SCAN+rVV10": 1.49, "HSE06-D3(BJ)": 1.82}, "band_edges_from_the_vacuum_eV": {"r²SCAN+rVV10": {"highest_filled": -4.69, "lowest_empty": -3.2}, "HSE06-D3(BJ)": {"highest_filled": -4.87, "lowest_empty": -3.05}}, "dipole_e_Å": 0.0}, {"state": "the arriving gas", "is": "a molecule of HBr", "lengths_Å": {"Br73–H74": 1.42}, "stiff_vibrations_per_cm": [2650], "bonded_neighbours_Å": {"Br73": "H74 1.42", "H74": "Br73 1.42"}, "hirshfeld_charges_e": {"Br73": -0.09, "H74": 0.09}, "homo_lumo_gap_eV": {"r²SCAN+rVV10": 6.77, "HSE06-D3(BJ)": 7.31}}, {"state": "the path's start", "is": "a minimum", "energy_eV": -0.14, "lengths_Å": {"Ge46–Br73": 4.37, "H64–H74": 1.69, "Br73–H74": 1.44, "Ge46–H64": 1.56}, "stiff_vibrations_per_cm": [1936, 2411], "bonded_neighbours_Å": {"Ge46": "H64 1.56, Ge37 2.44, Ge40 2.44, Ge39 2.44", "H64": "Ge46 1.56", "Br73": "H74 1.44", "H74": "Br73 1.44"}, "hirshfeld_charges_e": {"Ge46": 0.05, "H64": -0.07, "Br73": -0.07, "H74": 0.05}, "gap_eV": {"r²SCAN+rVV10": 1.49, "HSE06-D3(BJ)": 1.82}, "dipole_e_Å": -0.18}, {"state": "the saddle", "is": "a saddle", "energy_eV": 0.87, "lengths_Å": {"Ge46–Br73": 3.08, "H64–H74": 0.84, "Br73–H74": 2.0, "Ge46–H64": 1.96}, "angles_deg": {"H74–Br73–Ge46": 43, "H64–Ge46–Br73": 64, "Br73–H74–H64": 164, "Ge46–H64–H74": 90}, "imaginary_wavenumber_per_cm": 669, "stiff_vibrations_per_cm": [2878], "bonded_neighbours_Å": {"Ge46": "H64 1.96, Ge39 2.44, Ge40 2.44, Ge37 2.46", "H64": "H74 0.84, Ge46 1.96", "Br73": "none", "H74": "H64 0.84"}, "hirshfeld_charges_e": {"Ge46": 0.16, "H64": -0.03, "Br73": -0.26, "H74": 0.0}, "gap_eV": {"r²SCAN+rVV10": 1.21, "HSE06-D3(BJ)": 1.58}, "dipole_e_Å": -0.48}, {"state": "the path's end", "is": "a minimum", "energy_eV": -0.96, "lengths_Å": {"Ge46–Br73": 2.36, "H64–H74": 0.74, "Br73–H74": 3.75, "Ge46–H64": 5.63}, "stiff_vibrations_per_cm": [4360], "bonded_neighbours_Å": {"Ge46": "Br73 2.36, Ge39 2.44, Ge40 2.44, Ge37 2.44", "H64": "H74 0.74", "Br73": "Ge46 2.36", "H74": "H64 0.74"}, "hirshfeld_charges_e": {"Ge46": 0.08, "H64": -0.01, "Br73": -0.13, "H74": -0.01}, "gap_eV": {"r²SCAN+rVV10": 1.49, "HSE06-D3(BJ)": 1.82}, "dipole_e_Å": -0.2}, {"state": "the surface after the step", "is": "a minimum", "lengths_Å": {"Ge46–Br73": 2.36}, "bonded_neighbours_Å": {"Ge46": "Br73 2.36, Ge39 2.44, Ge40 2.44, Ge37 2.44", "Br73": "Ge46 2.36"}, "hirshfeld_charges_e": {"Ge46": 0.08, "Br73": -0.13}, "gap_eV": {"r²SCAN+rVV10": 1.49, "HSE06-D3(BJ)": 1.82}, "band_edges_from_the_vacuum_eV": {"r²SCAN+rVV10": {"highest_filled": -4.98, "lowest_empty": -3.49}, "HSE06-D3(BJ)": {"highest_filled": -5.16, "lowest_empty": -3.35}}, "dipole_e_Å": -0.21}, {"state": "the leaving gas", "is": "a molecule of H₂", "lengths_Å": {"H64–H74": 0.74}, "stiff_vibrations_per_cm": [4375], "bonded_neighbours_Å": {"H64": "H74 0.74", "H74": "H64 0.74"}, "hirshfeld_charges_e": {"H64": 0.0, "H74": 0.0}, "homo_lumo_gap_eV": {"r²SCAN+rVV10": 10.86, "HSE06-D3(BJ)": 11.46}}]}, "structures": {"about": "Positions in Å of the reacting groups and the atoms that hold them, with the vacuum along +z. The minima and saddles are r²SCAN+rVV10's. The slab is periodic in its plane, so two bonded atoms may be printed a cell apart.", "the path's start": "Ge37 1.99 8.08 14.05; Ge39 3.99 4.60 14.06; Ge40 6.01 8.08 14.06; Ge46 3.99 6.92 14.80; H64 3.97 6.94 16.36; Br73 5.84 5.91 18.64; H74 5.02 6.38 17.55", "the saddle": "Ge37 1.98 8.09 13.99; Ge39 4.01 4.55 14.12; Ge40 6.07 8.10 14.12; Ge46 4.02 6.91 14.72; H64 3.15 7.35 16.42; Br73 5.51 6.07 17.27; H74 3.80 7.00 16.83", "the path's end": "Ge37 1.99 8.10 14.05; Ge39 4.01 4.59 14.05; Ge40 6.03 8.09 14.05; Ge46 4.01 6.93 14.76; H64 0.31 9.04 18.44; Br73 4.00 6.93 17.12; H74 0.95 8.67 18.44"}, "run_times": ["search for the step's paths with the learned potential PET-MAD and D3(BJ) (74 atoms): 738 s on 16 vCPUs (AMD EPYC).", "starts for a second search with the learned potential PET-MAD and D3(BJ) (74 atoms): 225 s on 8 vCPUs (AMD EPYC).", "searches for saddles and their ends with a learned potential, and not DFT (74 atoms): 28 s on one shared H100.", "single points on a second search's paths with the learned potential PET-MAD and D3(BJ) (74 atoms): 21 s on 4 vCPUs (Intel Xeon).", "search for the lowest product with the learned potential PET-MAD and D3(BJ) (74 atoms): 82 s on 16 vCPUs (AMD EPYC).", "first guesses at the step's saddles with the learned potential PET-MAD and D3(BJ) (74 atoms): 171 s on 16 vCPUs (AMD EPYC).", "relaxations with a learned potential, and not DFT (72 atoms): 13 s on one shared H100.", "checks of the proposed structures with the learned potential PET-MAD and D3(BJ) (74 atoms): 26 s on 8 vCPUs (AMD EPYC).", "single points of a molecule or a capped cluster in HSE06-D3(BJ), ωB97M-V, r²SCAN+rVV10, in a triple-zeta basis, in PySCF, 7 runs (2 to 16 atoms): 5 to 143 s each on 8 vCPUs (AMD EPYC).", "CCSD(T) of a molecule or a capped cluster in a triple-zeta basis, with MP2 in a quadruple-zeta one, in PySCF, 5 runs (14 to 16 atoms): 412 to 1,351 s each on 16 vCPUs (AMD EPYC, Intel Xeon).", "CCSD(T) of a molecule or a capped cluster in a triple-zeta basis, with MP2 in a quadruple-zeta one, in PySCF, 2 runs (2 atoms): 5 to 9 s each on 8 vCPUs (AMD EPYC)."]}